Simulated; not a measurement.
{"formula": "U2N2Se", "space_group": "P-3m1", "property": "plasma frequency and Fermi velocity", "method": {"name": "r²SCAN", "program": "The DFT code and BoltzTraP2 26.3.1", "known_error": "In our tests on 28 metals, its plasma frequencies missed the measured ones by 13% in the median and were mostly too high, most of all in the magnets Fe and FeSn, at 1.7 and 2.6 times the measured."}, "notes": ["BoltzTraP2 interpolated the bands from 2560 irreducible k-points. The sums over the Fermi surface are at 300 K, without spin–orbit coupling. The plasma frequency is Drude's, unscreened. All electrons are taken to have one mean free path λ, which isn't calculated. Correlations that make electrons heavier are left out.", "In reality an actinide's 5f bands are much changed by spin–orbit coupling and by correlation, which are left out, so these figures are only a rough guide wherever those bands reach the Fermi level.", "These are the figures of the magnetic order that is given, and can change much with that order.", "The remaining notes are on the crystal's structure and ground state.", "A partly filled 5f shell has several states in r²SCAN, and a calculation can end in one that is up to 0.1 eV per atom above the lowest, with another gap and another ranking of the magnetic orders. In our tests, r²SCAN's volumes for metals with moments on uranium ran from 4% too small to 7% too large. In our tests against measurement, r²SCAN bound U₂N₃ too strongly, by 0.12 to 0.15 eV per atom, though it had UN's formation energy right.", "DFT can miss strong correlation in the 5f bands of uranium, so the real states at the Fermi level may be quite different.", "r²SCAN can give a metal moments that are too large, or that the real one lacks, and can choose the wrong order."], "caution": "Some of these results are doubtful; see the notes after them.", "structure": {"cell": {"a": 3.841, "c": 7.009}, "sites": [["U", "2d", "1/3", "2/3", 0.2975], ["N", "2d", "1/3", "2/3", 0.6263], ["Se", "1a", 0, 0, 0]], "relaxed_in": "r²SCAN", "starting_structure": "a calculated one from the Materials Project"}, "values": {"plasma_frequency_eV": 0.97, "rms_fermi_velocity_1e5_m_per_s": 0.9, "resistivity_times_mean_free_path_1e-16_ohm_m2": 51.3, "lowest_plasma_frequency_eV": 0.18, "highest_plasma_frequency_eV": 1.18, "resistivity_times_mean_free_path_along_best_axis_1e-16_ohm_m2": 34.7, "resistivity_times_mean_free_path_along_worst_axis_1e-16_ohm_m2": null}, "ground_state": {"method": "r²SCAN", "program": "dft", "energy_above_hull_meV_per_atom": 0, "magnetic_order": "antiferromagnetic"}, "notes_on_the_results": {"notes": ["The plasma frequency is 1.18 eV in the ab plane and 0.18 along c, with a root mean square of 0.97. On their own k-mesh, these sums have 0.80 states per eV and atom at the Fermi level.", "The resistivity times λ is 34.7 × 10⁻¹⁶ Ω m² in the ab plane and 1200 along c, with a harmonic mean of 51.3. A product of over 999 isn't given as a value, since it is only rough, and the k-mesh's noise can make it far too low.", "A plasma frequency under 0.2 eV may be mostly the k-mesh's noise.", "The remaining notes are on the crystal's structure and ground state.", "Learned potentials relaxed some other structures of this formula and put them higher, and DFT didn't calculate them, so one may still be lower.", "The ground state's moments on uranium are the spins alone, without the orbital moments that spin–orbit coupling brings. The real moments on uranium, and their order, may be quite different, and in many such metals they vanish."]}, "run_times": {"this_property": ["r²SCAN single point with band energies, 12 runs (10 atoms, 676 k-points, spin-polarised): from 23 s (bands at 69 k-points) to 69 s (bands at 853 k-points) on 16 vCPUs (AMD EPYC), summing to 8.6 min.", "BoltzTraP2, band interpolation and Boltzmann transport, 5 runs (10 atoms, 10 bands): from 4 s (69 irreducible k-points) to 74 s (2,560 irreducible k-points) on 4 vCPUs (AMD EPYC), summing to 96 s.", "Together these used 2.4 vCPU-hours."]}}